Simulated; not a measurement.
{"material": "amorphous As₂₃Ge₁₁Se₆₆", "nominal_atomic_percent": {"As": 23.0, "Ge": 11.0, "Se": 66.0}, "how_its_cells_were_made": "A learned potential (a NEP) cooled 6 melts of about 100 atoms (starting temperature 1200 K) at 0.7 K/ps, under 0.3 GPa, and another, PET-MAD, annealed them. VASP, in r²SCAN+rVV10 without spin, then relaxed each glass's atoms and volume at 0 K. The melts were cooled under a load, which was chosen to bring six trial glasses near their measured densities. So fast a quench leaves more disorder than a real glass has, and the composition may really crystallise or unmix.", "cell": "Number 6 of 6. One cell's values scatter about the glass's.", "atoms_in_the_cell": {"As": 24, "Ge": 11, "Se": 68}, "structure": {"method": "A learned potential's quench, last relaxed in r²SCAN+rVV10 by our DFT code.", "cubic_cell_side_angstrom": 14.537, "positions_angstrom": {"As": [[11.36, 2.25, 11.57], [10.59, 12.09, 1.14], [4.78, 5.16, 0.57], [8.48, 8.24, 10.88], [10.98, 7.21, 8.4], [5.45, 2.46, 12.42], [14.15, 11.32, 0.26], [10.26, 7.4, 6.02], [5.64, 3.15, 8.66], [7.18, 11.66, 6.85], [2.14, 7.14, 7.46], [2.91, 10.1, 2.02], [4.13, 0.3, 12.1], [13.66, 0.9, 1.65], [12.26, 10.43, 5.57], [14.08, 7.83, 13.62], [8.64, 7.71, 2.71], [2.22, 13.19, 9.79], [11.68, 5.79, 2.94], [0.65, 3.7, 3.41], [0.08, 1.16, 8.45], [5.42, 8.6, 7.85], [8.65, 3.41, 9.89], [1.98, 2.63, 11.08]], "Ge": [[11.41, 2.54, 8.41], [1.23, 10.58, 11.67], [14.27, 7.95, 9.87], [3.02, 6.66, 2.75], [3.23, 4.27, 5.73], [4.94, 12.52, 2.65], [7.32, 14.12, 4.56], [8.74, 0.34, 14.18], [10.2, 12.82, 6.28], [7.48, 7.48, 13.99], [14.05, 2.99, 13.4]], "Se": [[10.24, 9.89, 10.73], [6.44, 14.3, 14.53], [14.03, 10.31, 10.05], [12.98, 1.86, 6.81], [6.41, 3.11, 6.32], [12.47, 12.99, 14.48], [5.87, 13.68, 6.39], [1.32, 3.19, 8.83], [4.17, 0.09, 9.69], [14.17, 13.19, 4.34], [6.88, 5.01, 9.67], [11.2, 8.03, 2.48], [4.25, 2.15, 6.09], [14.23, 5.95, 2.53], [8.92, 12.59, 8.24], [13.36, 7.14, 7.83], [9.54, 0.28, 5.16], [6.82, 9.25, 12.23], [1.0, 7.4, 3.86], [4.48, 2.82, 0.08], [8.1, 5.85, 1.41], [2.02, 7.26, 9.87], [4.25, 4.83, 3.68], [0.89, 2.15, 0.59], [4.03, 3.89, 11.1], [3.2, 11.55, 3.95], [12.48, 12.52, 6.85], [0.86, 14.01, 2.53], [6.64, 8.32, 5.78], [13.6, 10.96, 3.62], [4.55, 8.42, 2.63], [9.18, 11.63, 13.74], [10.84, 3.01, 0.77], [9.47, 3.58, 7.56], [3.32, 9.14, 6.8], [7.2, 1.52, 9.64], [9.61, 13.55, 12.42], [5.95, 13.32, 12.45], [0.85, 4.19, 5.74], [11.27, 5.35, 5.27], [4.39, 0.28, 2.96], [1.51, 0.32, 6.67], [2.41, 5.85, 0.62], [13.04, 6.94, 11.62], [9.36, 6.84, 12.68], [10.78, 0.7, 9.78], [1.73, 8.67, 13.01], [8.03, 6.52, 6.4], [10.41, 9.54, 8.41], [9.83, 14.32, 1.67], [12.29, 3.94, 10.09], [13.38, 1.08, 12.22], [9.98, 10.93, 4.86], [7.21, 12.1, 3.24], [6.51, 1.25, 3.06], [7.89, 9.26, 1.05], [1.92, 12.67, 7.45], [5.43, 6.45, 13.23], [6.03, 10.79, 8.72], [8.83, 2.74, 14.08], [4.05, 5.66, 7.49], [12.74, 9.81, 13.61], [0.9, 12.46, 13.04], [13.13, 2.53, 3.47], [4.36, 11.43, 0.62], [0.89, 4.45, 12.21], [3.22, 11.12, 10.48], [12.19, 4.4, 13.97]]}}, "density": {"method": "The volume that VASP's r²SCAN+rVV10 gave after the learned potential's quench.", "known_error": "It was about 4% under the measured density in 32 chalcogenide glasses and films.", "g_per_cm3": 4.31}, "thermal_conductivity": {"method": "Calculated by the harmonic theory of Allen and Feldman, in r²SCAN+rVV10 without spin, by our plane-wave PAW DFT code. That relaxed the cell's atoms again at its volume, to 0.003 eV/Å, and found its force constants by perturbation theory, at 300 eV and Γ. They were interpolated to 4×4×4 wavevectors, with the long-ranged forces of the Born charges. A mode's diffusivity sums its couplings to the others by the heat flux, and we gave that sum's delta function a Gaussian's standard deviation of 0.37 meV, which is four spacings of the lower half of the modes. The modes have Bose–Einstein statistics, and the structure is frozen at every temperature. Anharmonicity, the long free paths of sound waves, any electrons' heat and a film's interfaces are left out.", "known_error": "It usually reads low, and it failed its check on changes. For about 35 chalcogenide glasses and films at room temperature, it gave a median of about 0.75 of the measured value, and 0.6 to 1.15 for eight in ten. Most bulk selenides read about 0.7, as did Ge₂Sb₂Te₅, the best-measured film, while one laboratory's films and two Te-rich glasses mostly read high. It followed the changes among bulk Ge–Ga–Se glasses, but among like tellurides it did worse than assuming none. Other temperatures are unchecked, and many such glasses soften or crystallise below 600 K.", "at_300_k_w_per_m_k": 0.136, "along_x_y_and_z_at_300_k_w_per_m_k": [0.161, 0.113, 0.134], "by_temperature_w_per_m_k": {"100 K": 0.122, "150 K": 0.13, "200 K": 0.133, "250 K": 0.135, "300 K": 0.136, "400 K": 0.137, "500 K": 0.138, "600 K": 0.138}}, "dielectric_response": {"method": "Perturbation theory in r²SCAN+rVV10 by our DFT code, on one shifted k-point, with the ions' part from the harmonic modes at Γ. One soft mode can dominate that part in a cell.", "known_error": "These weren't checked against measurements, and defect levels in a quenched cell's gap can inflate them. In 99 chalcogenide cells the electronic constant was a median 6% above that of a method in VASP, and the static one 9%.", "electronic_dielectric_constant": 7.27, "static_dielectric_constant": 9.79, "mean_born_charges_e": {"As": 1.61, "Ge": 2.48, "Se": -0.97}}, "run_times": ["r²SCAN+rVV10 relaxation, perturbation theory with a field and Allen–Feldman sums in our DFT code (103 atoms): 1,164 s on 16 vCPUs (AMD EPYC)."]}